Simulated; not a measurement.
{"formula": "MgHgS2", "space_group": "P3m1", "property": "surface energy and band edges", "of": {"face": "(1 0 -1 0)", "terminations": ["MgS, with HgS at 1.19 Å beneath it as cut", "HgS, with MgS at 1.19 Å beneath it as cut"]}, "method": {"name": "r²SCAN on a slab, with HSE06 for the band edges that are marked so", "program": "dft", "known_error": "In our tests on ten faces, ionisation energies were on average 0.4 eV off in HSE06 and 0.8 in r²SCAN, and up to 1.1 and 1.7 too low (MgO), and seven faces' affinities 0.3 and 0.4 eV off on average, and up to 0.9 and 1.2; the surface energy is untested."}, "notes": ["The cut breaks 3.7 Hg–S (2.55 Å) and 3.7 Mg–S (2.47 Å) bonds per nm², for the two new faces together.", "The slab's two sides differ, so its energy and stress are their means, and any pair of numbers is in the order of the terminations.", "The slab is bare and stoichiometric. A learned potential (PET-OMat) chose its cut and starting positions, from which r²SCAN relaxed it, with its middle held. A reconstruction may have been missed.", "The values leave out spin–orbit coupling."], "caution": "The crystal's structure or ground state is in some doubt; see the notes after the results.", "structure": {"cell": {"a": 4.108, "c": 6.66}, "sites": [["Mg", "1a", 0, 0, 0], ["Hg", "1b", "1/3", "2/3", 0.4892], ["S", "1a", 0, 0, 0.6309], ["S", "1b", "1/3", "2/3", 0.105]], "relaxed_in": "r²SCAN", "starting_structure": "a calculated one from the Open Quantum Materials Database", "slab": {"atoms": 24, "thickness_A": 21.3, "surface_cell": {"a": 4.11, "b": 6.66, "gamma": 90.0}}}, "values": {"mean_surface_energy_J_per_m2": 0.39, "ionisation_energy_eV": [5.87, 6.27], "electron_affinity_eV": [4.7, 5.1], "ionisation_energy_hse06_eV": [6.26, 6.6], "electron_affinity_hse06_eV": [4.54, 4.87], "mean_tensile_surface_stress_averaged_over_directions_N_per_m": 0.0, "outer_atoms_move_out_from_slab_middle_A": [{"Mg": -0.59, "S": 0.3}, {"Hg": -0.55, "S": 0.02}]}, "ground_state": {"method": "r²SCAN", "program": "dft", "energy_above_hull_meV_per_atom": 40, "magnetic_order": "none"}, "notes_on_the_results": {"notes": ["Another cut of this face gives 0.49 J/m², as the mean of its two sides.", "The remaining notes are on the crystal's structure and ground state.", "Another structure of this formula, one from Alexandria in space group Pna2_1, lies 5 meV per atom below the crystal.", "Without spin–orbit coupling, a narrow gap in r²SCAN of a compound of Sb, Te, Hg or Tl can be too wide as well as too narrow."]}, "run_times": {"this_property": ["The learned potential PET-OMat, first guess at the structure, which DFT may not use (4 atoms): 11 s on 4 vCPUs (AMD EPYC).", "The learned potential PET-OMat, screening and relaxations of candidate slabs, 4 runs (at most 128 atoms): from 42 s (1 face) to 2.1 min (12 faces) on 16 vCPUs, summing to 4.8 min.", "r²SCAN relaxation in a fixed cell, 6 runs (cell with vacuum): from 16 s (28 atoms, 9 k-points, 6 steps) to 84 s (40 atoms, 9 k-points, 8 steps) on 16 vCPUs, summing to 3.8 min.", "r²SCAN single point, 15 runs: from 11 s (4 atoms, 120 k-points) to 1.9 min (28 atoms, 15 k-points, cell with vacuum) on 4 vCPUs (Intel Xeon), summing to 10 min.", "r²SCAN single point, 15 runs: from 19 s (8 atoms, 1,029 k-points) to 4.2 min (56 atoms, 49 k-points, cell with vacuum) on 16 vCPUs, summing to 24 min.", "r²SCAN single point with band energies, 3 runs (cell with vacuum): from 13 s (24 atoms, 20 k-points, bands at 26 k-points) to 87 s (40 atoms, 12 k-points, bands at 20 k-points) on 16 vCPUs, summing to 2.3 min.", "r²SCAN single point with band energies, 2 runs (4 atoms, bands at 1 k-point): 6 s (100 k-points) and 9 s (196 k-points) on 4 vCPUs (Intel Xeon).", "HSE06 single point, 4 runs: from 14 s (16 atoms, 6 k-points, cell with vacuum) to 49 s (28 atoms, 4 k-points, cell with vacuum) on 16 vCPUs, summing to 1.8 min.", "Together these used 11 vCPU-hours.", "These runs were for 8 cuts of its faces together."]}}